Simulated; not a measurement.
{"formula": "Ca2GaIrO6", "space_group": "P2_1/c", "property": "Mössbauer parameters", "of": {"nucleus": "193Ir"}, "method": {"name": "r²SCAN", "program": "dft", "known_error": "These runs use the DFT code's usual PAW data, as the ground state did."}, "notes": ["The hyperfine field rests on the calculated magnetic order, leaves out its orbital and dipolar parts, which can be as large, and isn't given as a value. It has hardly been tested at this nucleus, and may be several times off.", "Spin–orbit coupling is left out, which can move the gradients at and beside Ir. In our tests it moved some heavy elements' by next to nothing, and Bi's in Bi₂Se₃ by over half.", "The gradients are those of the magnetic state, whose order, uneven filling of the orbitals or slight distortion can give a site a gradient or an asymmetry that the structure's symmetry forbids.", "The gradient at Ir depends on how its open d shell is filled, which spin–orbit coupling, left out here, can change. In our tests on four salts of Fe with nearly degenerate d orbitals, the splittings were mostly 1.6 to 3 times too large.", "The remaining notes are on the crystal's structure and ground state.", "The magnetic orders were compared without spin–orbit coupling, which is strong on Ir, and can change which is lowest.", "r²SCAN can choose the wrong magnetic order, or give one to a crystal that really has none."], "caution": "The crystal's structure or ground state is in some doubt; see the notes after the results.", "structure": {"cell": {"a": 5.357, "b": 5.471, "c": 9.36, "beta": 125.3}, "sites": [["Ca", "4e", 0.2593, 0.0529, 0.7476], ["Ga", "2a", 0, 0, 0], ["Ir", "2d", 0.5, 0, 0.5], ["O", "4e", 0.1578, 0.0234, 0.247], ["O", "4e", 0.2498, 0.7072, 0.0489], ["O", "4e", 0.3481, 0.21, 0.0431]], "relaxed_in": "r²SCAN", "starting_structure": "a calculated one from the Alexandria database"}, "values": {"sites": {"Ir": {"isomer_shift_mm_per_s": -0.25, "quadrupole_splitting_mm_per_s": 3.41, "Vzz_1e21_V_per_m2": 22.0, "asymmetry": 0.19, "Vzz_axis": "at 18° to its shortest bond (to O)", "contact_hyperfine_field_T": null}}}, "ground_state": {"method": "r²SCAN", "program": "dft", "energy_above_hull_meV_per_atom": 29, "magnetic_order": "antiferromagnetic"}, "notes_on_the_results": {"notes": ["The parameters are for atoms at rest. Velocities are for the γ ray of 73 keV. The splitting has the sign of eQVzz, for the ground level's tabulated quadrupole moment Q of +751 mb (Stone, IAEA, INDC(NDS)-0833, 2021).", "At Ir the calculation gives a contact hyperfine field of size 61.0 T.", "By Löwdin's projections in the DFT code, Ir's d orbitals hold 6.78 electrons, and dxy + dx²−y² − (dxz + dyz)/2 − dz² is +0.43, with z along the axis of Vzz. These counts move charge from anions to cations, so they compare only between sites with like neighbours, and to about 0.03 electron. A positive imbalance makes Vzz more positive, but uneven p orbitals, which aren't counted, often outweigh it.", "The isomer shift is against Ir metal, from the density at the nucleus by a straight line that is fitted to the measured shifts of 7 sites. So few sites make the known error itself unsure, and five of them are complex ions, which we calculated in salts of our own choice.", "The remaining notes are on the crystal's structure and ground state.", "Without a U, the gap in r²SCAN of a compound with moments on an open d shell can be several times too narrow.", "By the formula's charges, its Ir has four 5d electrons, and in an octahedron spin–orbit coupling usually leaves such an ion with no moment (J = 0). So the real crystal may well have no moments on Ir, and no order of them. In our tests K₂OsBr₆ and Ba₂YIrO₆ kept their moments even with the coupling, though both are really non-magnetic (Warzanowski et al., doi:10.1103/PhysRevB.108.125120, 2023; and Hammerath et al., arXiv:1707.06027, 2017).", "We don't give the band gap with spin–orbit coupling, which is in doubt."]}, "run_times": {"this_property": ["r²SCAN single point with electric field gradients (40 atoms, 240 k-points, spin-polarised): 3.6 min on 16 vCPUs (Intel Xeon).", "r²SCAN single point (40 atoms, 240 k-points, spin-polarised): 3.4 min on 16 vCPUs (AMD EPYC).", "Together these used 1.9 vCPU-hours."]}}